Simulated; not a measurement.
{"formula": "Au4Si", "space_group": "C222_1", "property": "orbital make-up of the electronic states", "method": {"name": "r²SCAN, with Löwdin's projections of the states", "program": "our DFT code", "known_error": "In our tests on 61 crystals, our DFT code and VASP agreed within 0.05 eV on a centre and 1 point on a share nine times in ten, but another choice of orbitals often changes a share by 10 to 60% of itself, and typically moves a centre by 0.1 eV, or by 0.3 for an early metal's d and 0.7 for a metal's p."}, "notes": ["Our DFT code projects the states on free atoms' orbitals, made orthogonal by Löwdin's method, and our own script averages over energy, so counts and shares are approximate.", "A shell's centre is the mean energy of the middle 80% of its filled states, over all its element's atoms, and its marks are the means around their 10% and 90% points. Its count includes its share of the bonds, so a formally empty shell has one too.", "Energies are from the Fermi level, and states are counted down to −12 eV, or −17 for Si 3p. A shell may have gaps between its marks, so its centre is a mean and needn't be a level. Weight in a distant band can pull a mark far out, and the centre too.", "Densities of states are of both spins, and are converged to about 5%, except beside narrow peaks and in dips. Those at the Fermi level are averaged over about 0.1 eV, so beside a steep edge they take in its tail.", "These states are calculated without spin–orbit coupling, which would split Au 5d."], "caution": "Some of these results are doubtful; see the notes after them.", "values": {"filled_shells": {"Au 5d": {"electrons_per_atom": 9.7, "centre_eV": -4.57, "lower_mark_eV": -6.5, "upper_mark_eV": -2.7}, "Si 3p": {"electrons_per_atom": 3.3, "centre_eV": -4.46, "lower_mark_eV": -7.7, "upper_mark_eV": -0.7}}, "states_at_the_fermi_level_per_eV_per_atom": 0.099, "mean_states_per_eV_per_atom_in_ranges_from_the_fermi_level": {"−1.5 to 0 eV": 0.33, "−0.3 to 0 eV": 0.12, "0 to 0.3 eV": 0.099, "0 to 1.5 eV": 0.24}, "shares_at_the_fermi_level_percent": {"Si 3p": 26, "Au 5d": 25, "the rest": 49}, "states_at_the_fermi_level_per_eV_per_atom_of_its_element": {"Au 5d": 0.03, "Si 3p": 0.13}}, "structure": {"cell": {"a": 5.979, "b": 7.811, "c": 7.854}, "sites": [["Au", "8c", 0.2132, 0.1803, 0.0077], ["Au", "8c", 0.2271, 0.0005, 0.3218], ["Si", "4b", 0, 0.726, 0.25]], "relaxed_in": "r²SCAN", "starting_structure": "a calculated one from the Open Quantum Materials Database"}, "ground_state": {"method": "r²SCAN", "program": "our DFT code", "energy_above_hull_meV_per_atom": 0, "magnetic_order": "none"}, "notes_on_the_results": {"notes": ["Within 1.5 eV of the Fermi level the density of states, per eV and atom and averaged over about 0.1 eV, is highest (0.53) at −0.90 eV. Within 1.5 eV of the Fermi level it is lowest (0.094) at +0.05 eV.", "The rest of the states lies in shells that aren't named, such as most elements' outer s, or in no orbital, as between the atoms. At the Fermi level it is so large that the named shells are a poor description. Most metals' empty p shells aren't projected on, so their neighbours' counts and shares take in part of that weight."]}, "run_times": {"this_property": ["Our DFT code, r²SCAN single point with density of states (10 atoms, 320 k-points, 1,764-point k-mesh for the density of states): 77 s on 16 vCPUs (Intel Xeon)."]}}